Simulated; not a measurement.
{"material": "amorphous SiO₂/largely crystalline HfO₂ with an oxide layer of 50% Be and 50% Mg", "family": "dipole layers between amorphous silica and largely crystalline hafnia", "design": {"dopant": "Mg", "codopant": "Be", "share": 50}, "added_cations_1e14_per_cm2": {"Be": 3.63, "Mg": 3.63}, "method": "Learned potentials made this structure. NEP89 quenched the two films, and PET-MAD relaxed them, and then, with every mass set to 25 u, melted the middle of the stack at 5000 K, held it at 3200 K for 4.5 ps, cooled it to 1400 K in 9 ps and then to 100 K, and relaxed it. r²SCAN at 500 eV (PAW, Γ point, dipole correction) then relaxed it for up to 12 steps, towards 0.12 eV/Å. Atoms tagged 0 stayed where the potentials put them, and those tagged 2 moved as one body. The undoped stacks' and crystalline oxides' values were calculated beforehand in the DFT code, with the same PAW files. A threshold shift is the vacuum step of a blank, which is the same stack with a layer of HfO₂, less this stack's.", "check_against_measurements": "This method missed its check: for six elements, differences between mean shifts were 0.32 V off, where 0.25 was allowed and predicting no change gives 0.44. That supports a large change's direction, and not its size. The other quantities are unchecked. No measured shift was compared for Be.", "limits": "There is no silicon channel, gate metal or fixed charge, and the layer was put at the interface by hand. The potentials have no explicit long-range electrostatics. PET-MAD's energies favour large dipoles more than r²SCAN's do, so it probably exaggerates differences between layers. The slab's free faces can set its gap. The melt's height is fixed by an assumed volume for each oxide, which the added thickness mostly repeats.", "note": "This is one small glass. Its step scatters from glass to glass by 0.6 to 1.2 V, depending on the layer, so only the mean of many is a prediction. A state's shares are as the DFT code divides it among the atoms, and another division would give other shares.", "zero_of_the_shifts": "The blank only adds HfO₂ to HfO₂, which should shift nothing, yet its vacuum step lies 0.26 ± 0.05 V from that of the stack with no layer, for an unknown cause. So the zero of these shifts is unsure by about that much, and those from the blank were mostly more negative than the measured ones. This layer's mean shift is negative from the blank and positive from the stack with no layer, so the calculation doesn't show which way it moves a threshold.", "threshold_shift_of_all_cells_V": {"mean": -0.134, "standard_error": 0.073, "cells": 125, "mean_from_the_stack_with_no_layer": 0.137}, "r2SCAN": {"vacuum_step_hafnia_less_silica_eV": -1.04, "slab_gap_eV": 4.173, "highest_filled_state_shares": {"O": 0.95, "Si": 0.0, "Hf": 0.05, "Mg": 0.0, "Be": 0.0}, "lowest_empty_state_shares": {"O": 0.54, "Si": 0.0, "Hf": 0.43, "Mg": 0.01, "Be": 0.01}, "threshold_shift_V": -0.785, "largest_force_left_eV_per_angstrom": 0.097, "dopants": {"Be": {"effective_coordination_number": 3.32, "oxygen_bond_angstrom": 1.577, "share_of_its_oxygens_on_Si": 0.62, "share_of_its_oxygens_on_Hf": 0.54}, "Mg": {"effective_coordination_number": 4.07, "oxygen_bond_angstrom": 2.032, "share_of_its_oxygens_on_Si": 0.5, "share_of_its_oxygens_on_Hf": 0.57}}, "Si_O_Si_bridges": 42, "oxygens_on_one_Si": 12, "O_O_bonds": 0}, "structure_from_the_learned_potentials": {"cell_angstrom": [10.5, 10.5, 28.0], "elements": "O Si O O O O O O Si Si O O O Si O O O Si O O Si O O O Si Si O Si Si Si Si O O O O O O Si Si O Si O Si O O O O O Si Si O O O Si O O O Si O O Si O Si O O Si Si O O O O O Hf O O O Hf O O O O O O O O O Hf O Hf O O O O O O O Hf O O O O O Hf O Hf O O O Hf O Hf Hf Hf O O O Hf O Hf Hf O O O Hf Hf O Hf O Hf O O Hf O O O Hf O Hf Hf Hf O Hf O O O Mg O Mg Be O Be O O O Mg O O Mg Be Be", "tags": "1100001100011111010100011011000110001000100101011100010010010101011010002121112222112222121221221112211112122222121211112112212221221111121221111111111111111111", "positions_angstrom": [[9.841, 2.81, 13.21], [0.799, 1.14, 9.458], [7.84, 9.416, 5.809], [8.157, 5.403, 7.598], [1.144, 0.239, 6.056], [3.814, 4.537, 5.796], [8.226, 7.002, 11.693], [6.435, 0.926, 9.973], [5.002, 1.686, 6.331], [2.759, 5.348, 6.759], [5.724, 2.92, 5.586], [6.714, 1.346, 13.188], [6.836, 8.969, 10.57], [5.888, 2.702, 13.406], [6.15, 3.826, 12.23], [6.239, 8.439, 13.068], [7.448, 3.324, 9.107], [9.525, 6.684, 10.733], [1.737, 1.59, 8.178], [4.341, 9.673, 9.915], [8.158, 5.497, 5.971], [0.932, 2.723, 5.858], [3.029, 6.828, 6.178], [9.226, 5.328, 9.847], [1.448, 7.471, 12.289], [9.995, 9.21, 8.861], [9.829, 8.237, 10.16], [0.393, 1.972, 12.268], [6.322, 9.556, 6.375], [4.019, 7.942, 6.793], [8.679, 4.283, 8.649], [5.332, 5.629, 10.153], [3.031, 4.524, 14.56], [1.177, 5.092, 6.658], [6.14, 9.698, 7.993], [0.122, 8.522, 5.813], [3.62, 0.078, 12.194], [4.744, 5.787, 8.655], [5.435, 4.437, 6.04], [9.903, 0.354, 8.911], [5.053, 4.336, 11.131], [5.652, 0.36, 5.715], [0.051, 3.935, 6.436], [3.732, 4.721, 11.973], [9.838, 3.474, 7.83], [4.953, 3.094, 10.099], [8.956, 8.503, 7.849], [1.815, 0.156, 10.26], [3.036, 9.806, 10.885], [6.125, 2.345, 9.245], [4.578, 7.365, 8.23], [5.369, 8.294, 5.961], [9.338, 4.465, 5.482], [7.471, 8.44, 11.999], [8.583, 6.984, 5.571], [2.973, 9.179, 6.702], [0.241, 2.158, 10.606], [1.333, 9.26, 6.66], [5.412, 1.902, 7.877], [1.914, 2.279, 12.623], [9.041, 8.372, 6.227], [8.538, 9.445, 12.7], [1.845, 1.586, 6.558], [0.49, 8.334, 13.305], [5.596, 4.886, 7.602], [3.562, 5.486, 13.401], [5.932, 9.908, 9.593], [3.397, 1.702, 6.149], [2.347, 8.381, 11.282], [3.217, 5.222, 8.342], [0.969, 8.95, 8.216], [6.674, 5.241, 5.341], [6.459, 7.729, 22.232], [10.081, 1.552, 17.171], [10.415, 5.991, 22.606], [2.552, 0.804, 14.984], [8.435, 9.792, 16.835], [9.001, 2.638, 19.014], [2.357, 9.487, 22.653], [5.162, 9.478, 22.602], [2.675, 4.232, 20.829], [10.456, 4.242, 20.642], [2.639, 9.45, 16.729], [8.983, 6.035, 18.913], [2.358, 5.981, 22.647], [7.931, 0.732, 20.841], [6.457, 0.73, 22.229], [7.603, 9.483, 22.659], [1.968, 5.055, 16.554], [10.462, 0.734, 20.646], [9.27, 7.279, 16.69], [10.407, 2.494, 22.596], [2.681, 0.732, 20.838], [10.334, 9.531, 16.02], [5.212, 7.724, 20.644], [7.934, 7.737, 20.848], [1.246, 0.457, 16.474], [0.591, 5.694, 15.297], [7.032, 0.733, 17.944], [5.205, 4.228, 20.636], [2.351, 2.486, 22.648], [4.152, 9.492, 18.93], [5.08, 0.71, 18.422], [9.203, 9.268, 18.726], [3.482, 2.624, 15.41], [10.464, 7.748, 20.653], [1.0, 4.322, 18.064], [7.928, 4.238, 20.836], [3.796, 5.981, 21.119], [7.598, 2.483, 22.647], [9.046, 5.987, 21.132], [1.208, 4.235, 22.226], [5.634, 7.83, 15.058], [5.211, 0.725, 20.641], [1.885, 1.253, 18.177], [5.16, 5.974, 22.598], [3.365, 7.895, 17.929], [4.447, 1.122, 16.563], [10.183, 7.542, 18.504], [8.202, 5.538, 16.985], [5.156, 2.482, 22.595], [6.96, 8.72, 16.227], [4.617, 9.512, 14.825], [1.213, 7.737, 22.236], [1.208, 0.736, 22.23], [3.968, 6.03, 18.923], [3.797, 9.482, 21.124], [7.603, 5.98, 22.657], [9.041, 2.487, 21.122], [6.818, 6.02, 15.645], [10.413, 9.495, 22.617], [3.792, 2.482, 21.118], [4.364, 2.49, 19.02], [0.436, 6.429, 11.529], [6.855, 4.12, 17.793], [8.176, 2.332, 17.178], [8.213, 0.942, 15.621], [6.453, 4.231, 22.224], [0.524, 2.566, 18.715], [9.05, 9.487, 21.136], [2.682, 7.734, 20.841], [4.985, 4.327, 18.508], [3.832, 4.052, 16.907], [4.24, 7.172, 16.389], [10.437, 0.468, 12.721], [10.465, 3.836, 14.767], [5.964, 3.518, 14.814], [8.609, 1.04, 13.628], [3.104, 1.411, 12.811], [5.026, 6.01, 13.934], [3.665, 10.303, 15.731], [2.521, 6.699, 13.218], [1.515, 7.066, 17.695], [8.951, 3.947, 16.126], [5.345, 10.307, 13.215], [4.332, 2.14, 13.518], [1.531, 3.041, 15.844], [0.17, 7.656, 15.249], [10.075, 9.507, 12.78], [5.964, 5.063, 14.795]]}, "structure_after_r2SCAN": {"cell_angstrom": [10.5, 10.5, 28.0], "elements": "O Si O O O O O O Si Si O O O Si O O O Si O O Si O O O Si Si O Si Si Si Si O O O O O O Si Si O Si O Si O O O O O Si Si O O O Si O O O Si O O Si O Si O O Si Si O O O O O Hf O O O Hf O O O O O O O O O Hf O Hf O O O O O O O Hf O O O O O Hf O Hf O O O Hf O Hf Hf Hf O O O Hf O Hf Hf O O O Hf Hf O Hf O Hf O O Hf O O O Hf O Hf Hf Hf O Hf O O O Mg O Mg Be O Be O O O Mg O O Mg Be Be", "tags": "1100001100011111010100011011000110001000100101011100010010010101011010002121112222112222121221221112211112122222121211112112212221221111121221111111111111111111", "positions_angstrom": [[9.907, 2.889, 13.088], [0.808, 1.135, 9.445], [7.84, 9.416, 5.809], [8.157, 5.403, 7.598], [1.144, 0.239, 6.056], [3.814, 4.537, 5.796], [8.265, 6.991, 11.654], [6.446, 0.937, 9.97], [5.002, 1.686, 6.331], [2.759, 5.348, 6.759], [5.724, 2.92, 5.586], [6.765, 1.401, 12.995], [6.91, 8.962, 10.46], [5.931, 2.734, 13.302], [6.173, 3.899, 12.16], [6.28, 8.451, 12.916], [7.448, 3.324, 9.107], [9.562, 6.666, 10.703], [1.737, 1.59, 8.178], [4.368, 9.695, 9.876], [8.158, 5.497, 5.971], [0.932, 2.723, 5.858], [3.029, 6.828, 6.178], [9.248, 5.312, 9.832], [1.491, 7.488, 12.161], [9.995, 9.21, 8.861], [9.86, 8.222, 10.145], [0.467, 2.025, 12.192], [6.322, 9.556, 6.375], [4.019, 7.942, 6.793], [8.679, 4.283, 8.649], [5.349, 5.648, 10.138], [2.931, 4.566, 14.458], [1.177, 5.092, 6.658], [6.14, 9.698, 7.993], [0.122, 8.522, 5.813], [3.622, -0.0, 12.174], [4.744, 5.787, 8.655], [5.435, 4.437, 6.04], [9.903, 0.354, 8.911], [5.037, 4.355, 11.094], [5.652, 0.36, 5.715], [0.051, 3.935, 6.436], [3.707, 4.749, 11.913], [9.838, 3.474, 7.83], [4.939, 3.107, 10.071], [8.956, 8.503, 7.849], [1.814, 0.144, 10.243], [3.056, 9.8, 10.837], [6.12, 2.353, 9.242], [4.578, 7.365, 8.23], [5.369, 8.294, 5.961], [9.338, 4.465, 5.482], [7.534, 8.452, 11.891], [8.583, 6.984, 5.571], [2.973, 9.179, 6.702], [0.273, 2.203, 10.541], [1.333, 9.26, 6.66], [5.412, 1.902, 7.877], [1.992, 2.253, 12.542], [9.041, 8.372, 6.227], [8.584, 9.48, 12.568], [1.845, 1.586, 6.558], [0.537, 8.384, 13.141], [5.596, 4.886, 7.602], [3.545, 5.524, 13.334], [5.953, 9.923, 9.573], [3.397, 1.702, 6.149], [2.387, 8.335, 11.114], [3.217, 5.222, 8.342], [0.969, 8.95, 8.216], [6.674, 5.241, 5.341], [6.453, 7.927, 21.99], [10.012, 1.456, 16.995], [10.41, 6.188, 22.363], [2.681, 0.74, 14.577], [8.521, 9.98, 16.579], [9.011, 2.744, 18.775], [2.351, 9.685, 22.41], [5.156, 9.676, 22.359], [2.67, 4.429, 20.586], [10.45, 4.44, 20.4], [2.629, 9.452, 16.377], [9.007, 6.213, 18.698], [2.352, 6.179, 22.404], [7.926, 0.93, 20.599], [6.452, 0.928, 21.986], [7.598, 9.681, 22.416], [2.022, 5.192, 16.616], [10.457, 0.931, 20.403], [9.393, 7.355, 16.468], [10.402, 2.692, 22.354], [2.676, 0.93, 20.595], [10.344, 9.63, 15.677], [5.207, 7.921, 20.401], [7.928, 7.934, 20.605], [1.256, 0.555, 16.091], [0.677, 5.694, 15.275], [6.992, 0.892, 17.692], [5.199, 4.426, 20.394], [2.346, 2.684, 22.405], [4.14, 9.664, 18.691], [5.072, 0.874, 18.206], [9.231, 9.43, 18.481], [3.472, 2.686, 15.208], [10.458, 7.946, 20.41], [1.126, 4.103, 17.9], [7.922, 4.436, 20.593], [3.79, 6.178, 20.877], [7.593, 2.681, 22.405], [9.04, 6.184, 20.889], [1.202, 4.433, 21.983], [5.767, 7.885, 14.895], [5.205, 0.923, 20.398], [1.819, 1.025, 17.916], [5.155, 6.172, 22.355], [3.395, 8.071, 17.69], [4.339, 1.196, 16.381], [10.203, 7.708, 18.277], [8.303, 5.64, 16.763], [5.151, 2.679, 22.352], [7.13, 8.795, 15.99], [4.784, 9.584, 14.711], [1.208, 7.934, 21.993], [1.203, 0.933, 21.988], [3.903, 6.138, 18.672], [3.792, 9.68, 20.882], [7.598, 6.177, 22.414], [9.036, 2.685, 20.88], [6.974, 6.092, 15.365], [10.408, 9.692, 22.374], [3.786, 2.68, 20.875], [4.349, 2.661, 18.783], [0.485, 6.394, 11.467], [6.878, 4.272, 17.561], [8.161, 2.467, 16.957], [8.204, 1.11, 15.382], [6.448, 4.428, 21.982], [0.514, 2.33, 18.54], [9.044, 9.684, 20.894], [2.677, 7.932, 20.598], [5.009, 4.484, 18.278], [3.842, 4.139, 16.703], [4.427, 7.285, 16.295], [10.473, 0.525, 12.65], [10.599, 3.86, 14.649], [6.066, 3.56, 14.703], [8.649, 1.158, 13.44], [3.008, 1.209, 13.003], [5.012, 6.019, 13.858], [3.701, 10.323, 15.472], [2.546, 6.776, 13.155], [1.563, 7.114, 17.538], [9.047, 4.031, 15.958], [5.414, 10.371, 13.066], [4.396, 2.164, 13.409], [1.507, 2.733, 15.619], [0.28, 7.697, 15.061], [10.109, 9.564, 12.695], [6.055, 5.107, 14.616]]}, "run_times": ["melt and quench of 2 cells with the learned potential PET-MAD, 64 runs (160 atoms): 2,148 to 7,943 s each on 4 vCPUs (AMD EPYC, Intel Xeon).", "r²SCAN relaxation, 126 runs (160 atoms): 101 to 791 s each on 16 vCPUs (AMD EPYC, Intel Xeon).", "HSE06 single point, 4 runs (160 atoms): 426 to 880 s each on 16 vCPUs (AMD EPYC, Intel Xeon)."]}